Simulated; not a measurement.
{"formula": "Sr2Bi2O2Se3", "space_group": "C2/m", "property": "point defect", "of": {"defect": "Sr on Bi's site"}, "method": {"name": "r²SCAN supercell at one k-point, searched from several starting structures in PBEsol, corrected for its size, and set against HSE06's band edges", "program": "VASP 6.6.1, with our DFT code for the band edges and the permittivity, and pydefect 0.10.1 for the correction", "known_error": "This sort of defect wasn't checked systematically, but donors' levels deeper than 0.1 eV were 0.4 eV from measured ones on average, and anion vacancies' 0.6 eV; formation energies were 0.5 eV off for Schottky and Frenkel pairs, nearly all in halides, and a like calculation of neutral oxygen vacancies was 0.8 eV off."}, "notes": ["Charges from +1 to −1 were calculated, in a supercell of 54 atoms whose images lie 10.2 Å apart. There, at one mean-value k-point, away from Γ, VASP relaxed nine defect structures with PBEsol, and then, with r²SCAN, the best at each charge that the defect held. A relaxation stops, often at its first step in the second functional, once it is predicted to gain under 4 meV more in the first or 8 meV in the second, and that gain is counted. One that runs out of steps may have up to 50 meV left. The size correction (after Kumagai and Oba) uses a static permittivity of 12 to 83 by axis.", "Only the nearest neighbours are listed, so longer bonds may be left out.", "The remaining notes are on the crystal's structure and ground state.", "Without spin–orbit coupling, the gap in r²SCAN of a compound of Pb, Bi or Po can be far wider than the real one, as it is in PbTe and Bi₂Te₃.", "With spin–orbit coupling a gap in r²SCAN is usually too narrow, so it needn't be nearer the real one than the gap without."], "caution": "Some of these results are doubtful; see the notes after them.", "values": {"host_band_gap_eV": 1.69, "stable_charges": [0, -1], "transition_levels": [{"charges": "0/-1", "above_valence_band_eV": 0.01, "below_conduction_band_eV": 1.68, "kind": "shallow acceptor"}], "formation_energy_with_fermi_level_at_valence_band_top_eV": {"0": 0.94, "-1": 0.94}, "formation_energy_with_fermi_level_in_mid_gap_eV": 0.1, "growth_for_these_energies": {"favours_the_defect": "most", "chemical_potentials_from_elements_at_0_K_eV": {"Sr": -4.23, "Bi": -0.76}, "in_equilibrium_with": ["solid SrSe from the Materials Project", "solid Sr₂Bi₂O₅ from the Materials Project", "solid SrSeO₃ from the Materials Project"]}, "opposite_growth": {"chemical_potentials_from_elements_at_0_K_eV": {"Sr": -4.28, "Bi": 0.0}, "in_equilibrium_with": ["elemental Bi", "solid Bi₂O₂Se from the Materials Project", "solid Bi₂Se₃ from the Materials Project"], "adds_to_formation_energy_eV": 0.81}}, "structure": {"cell": {"a": 13.566, "b": 4.101, "c": 9.581, "beta": 123.17}, "sites": [["Sr", "4i", 0.1069, 0, 0.3977], ["Bi", "4i", 0.3086, 0, 0.8624], ["O", "4i", 0.3126, 0, 0.6479], ["Se", "2a", 0, 0, 0], ["Se", "4i", 0.3714, 0, 0.2858]], "relaxed_in": "r²SCAN", "starting_structure": "a measured one from the Crystallography Open Database"}, "ground_state": {"method": "r²SCAN", "program": "our DFT code", "energy_above_hull_meV_per_atom": 0, "magnetic_order": "none"}, "notes_on_the_results": {"notes": ["Aligned by the mean electrostatic potential, HSE06's valence-band top lies 0.18 eV below r²SCAN's, and its conduction-band bottom 0.03 eV above r²SCAN's, whose gap is 1.48 eV with the supercell's settings. These values leave out spin–orbit coupling, which narrows the ground state's gap by 0.45 eV. Unless it is said below, a deep level stays put while those edges move, so its depth changes by that edge's shift.", "The level (0/−1) is shallow: no deeper state of its hole was found by a search that began in PBEsol, and a hydrogen-like model with a calculated band mass of 0.46 free-electron masses binds it by under 0.01 eV.", "At a charge of −1, it has 1 O at 2.30 Å and 4 Se at 3.06 Å, where Bi had 1 O at 2.08 Å and 4 Se at 2.90 to 2.99 Å.", "With the Fermi level at the valence-band top, the formation energy is 2.87 eV at a charge of +1. By these runs that charge is never stable, and in a larger cell the defect may not keep it.", "O₂ is taken as no richer than at 1000 K and 1 bar, and all else is at 0 K. With the Fermi level less than 0.75 eV below the conduction-band bottom its energy is below zero, so it would form until it had pushed the Fermi level back.", "The remaining notes are on the crystal's structure and ground state.", "The crystal's relaxation began in space group P2_1/c with 18 atoms in the primitive cell, and ended within 0.03 Å of the higher symmetry of space group C2/m."]}, "run_times": {"this_property": ["Our DFT code, r²SCAN single point (9 atoms, 48 k-points): 8 s on 4 vCPUs (AMD EPYC).", "Our DFT code, HSE06 single point with band energies (9 atoms, 81 k-points, bands at 5 k-points): 2.6 min on 16 vCPUs (AMD EPYC).", "Our DFT code, r²SCAN single point with band energies (9 atoms, 108 k-points, bands at 4 k-points): 24 s on 4 vCPUs (AMD EPYC).", "Our DFT code, r²SCAN DFPT Γ-point phonons, permittivity and Born charges with their ground state (9 atoms, 81 k-points, 375-point k-mesh for the density and further k-points of its own for the field's response): 1.9 min on 16 vCPUs (AMD EPYC).", "pydefect, finite-size charge corrections, 12 runs: 2 to 5 s each on 4 vCPUs (AMD EPYC), summing to 33 s.", "Its runs, timed or not, include those on the perfect crystal, and any on an element, but not those behind its hull of competing phases."]}}